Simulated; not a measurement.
{"formula": "KClO4", "space_group": "Pnma", "property": "relaxed structure and ground state", "method": {"name": "revPBE", "program": "dft", "in_general": "The crystal is relaxed with density functional theory in a plane-wave PAW code, using revPBE, a GGA functional, with spin. DFT starts from a learned potential's guess (PET-MAD or PET-OMat) where that lies near the starting structure, and from the starting structure too where the guess goes far. A few collinear magnetic orders are tried wherever a moment survives, and the relaxation keeps the starting symmetry unless such an order lowers it. All this is at 0 K, for perfectly ordered crystals, without zero-point energy, spin–orbit coupling, a Hubbard U or long-range dispersion forces."}, "values": {"volume_Å3_per_atom": 18.48, "density_g_per_cm3": 2.08, "formation_energy_eV_per_atom": -0.5, "band_gap_eV": 5.45, "least_direct_gap_eV": 5.47, "magnetic_order": "none"}, "structure": {"cell": {"a": 9.626, "b": 5.954, "c": 7.737}, "sites": [["K", "4c", 0.178, 0.25, 0.1677], ["Cl", "4c", 0.07, 0.25, 0.6955], ["O", "4c", 0.1788, 0.25, 0.5622], ["O", "4c", 0.4321, 0.25, 0.8834], ["O", "8d", 0.0862, 0.0482, 0.8053]], "relaxed_in": "revPBE", "starting_structure": "a measured one from the Crystallography Open Database", "before_relaxation": {"space_group": "Pnma", "cell": {"a": 8.768, "b": 5.624, "c": 7.204}, "sites": [["K", "4c", 0.1804, 0.25, 0.1614], ["Cl", "4c", 0.0695, 0.25, 0.6884], ["O", "4c", 0.194, 0.25, 0.5571], ["O", "4c", 0.4254, 0.25, 0.9061], ["O", "8d", 0.0809, 0.0406, 0.8056]]}}, "measured": ["Measured at 120 K: a = 8.768 Å, b = 5.624 Å and c = 7.204 Å (Marabello et al., Acta Crystallographica A, 2004; COD 9011079). The relaxed volume is 24.8% larger. In the measured cell, the relaxed fractional coordinates put every atom within 0.18 Å of its measured place. One K atom's nearest neighbours in the measured crystal include O at 2.83 Å, and in the relaxed one those two lie 3.29 Å apart."], "notes_on_the_results": {"notes": ["Relaxed KClO₄: space group Pnma, 24 atoms in the primitive cell, 18.48 Å³ per atom, 2.08 g/cm³", "Neighbours: K has 12 O at 3.05 to 3.57 Å [1 more O at 4.20 Å]. Cl has 4 O (1 at 1.46, 1 at 1.47 and 2 at 1.48 Å). O1 has 1 Cl at 1.47 Å and 3 K (1 at 3.05 and 2 at 3.38 Å). O2 has 1 Cl at 1.46 Å and 3 K (1 at 3.29 and 2 at 3.57 Å). O3 has 1 Cl at 1.48 Å and 3 K (1 at 3.07, 1 at 3.11 and 1 at 3.18 Å). The shortest K–Cl distance is 3.80 Å.", "Formation energy: −0.500 eV per atom, from bcc K (space group Im-3m), Cl₂ molecules and O₂ molecules.", "Magnetism: no moments survive from a start with parallel spins.", "Band gap (revPBE): 5.45 eV, indirect, from a point near k = (0, 0, 0.34) to Γ. At their nearest, the two edges' k-points lie 0.28 Å⁻¹ apart. The least direct gap is 5.47 eV, at Γ. Here k is in the reciprocal axes of the conventional cell."]}, "run_times": {"this_calculation": ["revPBE single point, 2 runs (24 atoms): 34 s (90 k-points) and 74 s (24 k-points, spin-polarised) on 4 vCPUs (Intel Xeon).", "revPBE relaxation, 2 runs (24 atoms, 24 k-points): 10 s (2 steps) and 28 s (11 steps) on 4 vCPUs (AMD EPYC).", "revPBE single point with band energies (24 atoms, 24 k-points, bands at 58 k-points): 7 s on 16 vCPUs (AMD EPYC).", "revPBE single point with band energies, 2 runs (24 atoms, 24 k-points): 16 s (bands at 7 k-points) and 24 s (bands at 22 k-points) on 4 vCPUs (Intel Xeon).", "Together these used 14 vCPU-minutes."]}}